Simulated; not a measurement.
{"formula": "Hf2SnP", "space_group": "P6_3/mmc", "property": "plasma frequency and Fermi velocity", "method": {"name": "r²SCAN", "program": "The DFT code and BoltzTraP2 26.3.1", "known_error": "In our tests on 28 metals, its plasma frequencies missed the measured ones by 13% in the median and were mostly too high, most of all in the magnets Fe and FeSn, at 1.7 and 2.6 times the measured."}, "notes": ["BoltzTraP2 interpolated the bands from 4560 irreducible k-points. The sums over the Fermi surface are at 300 K, without spin–orbit coupling. The plasma frequency is Drude's, unscreened. All electrons are taken to have one mean free path λ, which isn't calculated. Correlations that make electrons heavier are left out.", "The remaining notes are on the crystal's structure and ground state.", "r²SCAN puts grey tin, the reference for Sn, about 0.1 eV per atom too far below white tin, the metal (against the real difference in Mehl et al., arXiv:2010.07168). So a metal's formation energy can be about 0.1 eV too high for each Sn atom, as our fit to measured intermetallics also finds, with a wide scatter. That changes its energy above the hull only where elemental Sn is a competing phase."], "structure": {"cell": {"a": 3.654, "c": 14.17}, "sites": [["Hf", "4f", "1/3", "2/3", 0.5997], ["Sn", "2c", "1/3", "2/3", 0.25], ["P", "2a", 0, 0, 0]], "relaxed_in": "r²SCAN", "starting_structure": "a calculated one, made by putting other elements into a structure from the Materials Project or the Crystallography Open Database and relaxing it with the learned potential PET-OMat"}, "values": {"plasma_frequency_eV": 4.21, "rms_fermi_velocity_1e5_m_per_s": 4.32, "resistivity_times_mean_free_path_1e-16_ohm_m2": 13.3, "lowest_plasma_frequency_eV": 3.84, "highest_plasma_frequency_eV": 4.38, "resistivity_times_mean_free_path_along_best_axis_1e-16_ohm_m2": 12.1, "resistivity_times_mean_free_path_along_worst_axis_1e-16_ohm_m2": 16.8}, "ground_state": {"method": "r²SCAN", "program": "dft", "energy_above_hull_meV_per_atom": 55, "magnetic_order": "none"}, "notes_on_the_results": {"notes": ["The plasma frequency is 4.38 eV in the ab plane and 3.84 along c, with a root mean square of 4.21. On their own k-mesh, these sums have 0.74 states per eV and atom at the Fermi level.", "The resistivity times λ is 12.1 × 10⁻¹⁶ Ω m² in the ab plane and 16.8 along c, with a harmonic mean of 13.3."]}, "run_times": {"this_property": ["r²SCAN single point with band energies, 2 runs (8 atoms, 363 k-points): 17 s (bands at 63 k-points) and 21 s (bands at 111 k-points) on 4 vCPUs (Intel Xeon).", "r²SCAN single point with band energies, 11 runs (8 atoms, 363 k-points): from 6 s (bands at 260 k-points) to 23 s (bands at 320 k-points) on 16 vCPUs, summing to 2.6 min.", "BoltzTraP2, band interpolation and Boltzmann transport, 5 runs (8 atoms, 8 bands): from 5 s (111 irreducible k-points) to 26 s (1,638 irreducible k-points) on 4 vCPUs, summing to 52 s.", "BoltzTraP2, band interpolation and Boltzmann transport (8 atoms, 8 bands, 4,560 irreducible k-points): 2.9 min on 32 vCPUs (AMD EPYC).", "Together these used 2.3 vCPU-hours."]}}